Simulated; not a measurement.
{"formula": "Rb3Bi2PuS6", "space_group": "C2/m", "property": "refractive index and optical absorption", "method": {"name": "r²SCAN+rVV10 by independent particles, moved to HSE06's gap, without excitons, local fields, phonons or spin–orbit coupling", "program": "dft", "known_error": "In our test on PbTe, whose gap spin–orbit coupling nearly closes, this method falsely made it a solar cell of 28% efficiency."}, "notes": ["Spin–orbit coupling, which is left out, splits a partly filled f shell, and may change the gap and this spectrum markedly.", "The onsets share the error of HSE06's gap. We have no test on such magnets, and in our tests on four magnetic dioxides of actinides HSE06 missed the measured gap by 0.3 eV on average.", "The remaining notes are on the crystal's structure and ground state.", "A partly filled 5f shell has several states in r²SCAN, and a calculation can end in one that is up to 0.1 eV per atom above the lowest, with another gap and another ranking of the magnetic orders.", "r²SCAN puts the filled 5f levels of plutonium too high and the empty ones too low, so the real gap may be much wider than r²SCAN's.", "The ground state's two gaps alone don't show whether spin–orbit coupling has inverted the bands.", "With spin–orbit coupling a gap in r²SCAN+rVV10 is usually too narrow, unless the bands are inverted, so it needn't be nearer the real one than the gap without.", "r²SCAN+rVV10 can choose the wrong magnetic order, or give one to a crystal that really has none."], "caution": "Some of these results are doubtful; see the notes after them.", "structure": {"cell": {"a": 7.202, "b": 12.442, "c": 7.979, "beta": 107.58}, "sites": [["Rb", "2a", 0, 0, 0], ["Rb", "4g", 0, 0.3312, 0], ["Bi", "4h", 0, 0.1665, 0.5], ["Pu", "2d", 0, 0.5, 0.5], ["S", "4i", 0.2354, 0, 0.702], ["S", "8j", 0.2322, 0.3348, 0.6995]], "relaxed_in": "r²SCAN+rVV10", "starting_structure": "a calculated one from the Alexandria database"}, "values": {"refractive_index_at_long_wavelengths": 2.33, "electronic_permittivity": 5.42, "refractive_index_at_589_nm": 2.43, "refractive_index_at_589_nm_by_polarisation": {"perpendicular to the ab plane": 2.29, "along a": 2.5, "along b": 2.5}, "birefringence_at_long_wavelengths": 0.174, "birefringence_at_589_nm": 0.21, "abbe_number": null, "onset_of_direct_absorption_at_1_per_μm_eV": 3.53, "onset_above_band_gap_eV": 0.86, "onset_of_direct_absorption_at_10_per_μm_eV": 4.28, "direct_absorption_at_589_nm_per_μm": 0, "efficiency_of_an_ideal_solar_cell_0.5_μm_thick_by_direct_absorption_percent": 1.6}, "ground_state": {"method": "r²SCAN+rVV10", "program": "dft", "energy_above_hull_meV_per_atom": 0, "magnetic_order": "antiferromagnetic"}, "notes_on_the_results": {"notes": ["Spin–orbit coupling takes much of r²SCAN+rVV10's gap, so this spectrum, which lacks it, may be far from the real one.", "Every transition is moved up by 1.68 eV, which makes the least direct gap 2.71 eV, as in HSE06. The band gap in HSE06 is 2.66 eV, and without phonons nothing is absorbed between the two.", "The transition across r²SCAN+rVV10's least direct gap is forbidden or nearly so: its Kane energy 2|p|²/m is under 0.01 eV. The first transition at that point whose mean Kane energy is 1 eV or more lies 2.37 eV higher.", "Direct absorption that is under 1 per μm, but can still matter in a thick piece, begins at the least direct gap of 2.71 eV.", "Some polarisation reaches 1 per μm at 3.45 eV, and at 3.88 eV all of them do, a spread of 0.42 eV. The first polarisation lies at 6° from a and the last at 7° from c, 71° apart.", "Up to 10 eV, the mean ε₂, smoothed by 0.1 eV, has peaks of 15 at 5.7 eV, 13 at 6.2 eV and 4.4 at 9.7 eV.", "The mean index rises by 0.0839 from 656 to 486 nm, for an Abbe number of 17.1, which doesn't count, since the crystal absorbs at or near those wavelengths.", "Sunlight (AM1.5G) offers 4.4 mA/cm² above the band gap of 2.66 eV, of which a film 500 nm thick on a mirror, with no reflection at its front, absorbs 0.8. With only the radiative loss of a perfect absorber with that gap, a film's efficiency would be 1.6%. That is as uncertain as the absorption near the edge.", "The shift exceeds the gap that it corrects, so the strength of the absorption near the edge is uncertain. Where that absorption is strong, the index is uncertain too, even at long wavelengths. In a magnet one shift for all transitions is crude, and those within an ion's own shell, which colour many such crystals, are missing. With Bi and Pu, spin–orbit coupling could lower the edge by anything from almost nothing to about 1.2 eV, and no value from this spectrum is corrected for that. If p, d or f levels of Bi and Pu form a band edge, spin–orbit coupling mixes them, which can brighten a weak or forbidden transition, though not one that parity forbids, and can shrink the spread between polarisations. r²SCAN+rVV10 misplaces the f levels of Pu, so the transitions from or to them are unreliable.", "The remaining notes are on the crystal's structure and ground state.", "The ground state's moments on plutonium are the spins alone, without the orbital moments that spin–orbit coupling brings. The real moments on plutonium, and their order, may be quite different, or they may vanish."]}, "run_times": {"this_property": ["HSE06 single point with band energies, 2 runs (24 atoms, 12 k-points, bands at 7 k-points, spin-polarised): 16 to 20 min each on 32 vCPUs (Intel Xeon).", "PBEsol+U single point, 2 runs (24 atoms, 4 k-points, spin-polarised): 34 to 56 s each on 4 vCPUs (Intel Xeon).", "PBEsol+U single point (24 atoms, 4 k-points, spin-polarised): 63 s on 16 vCPUs (Intel Xeon).", "PBEsol+U search for the lowest filling of the orbitals (24 atoms, 4 k-points, spin-polarised, light settings): 4.2 min on 4 vCPUs (Intel Xeon).", "r²SCAN+rVV10 single point with independent-particle optics, 2 runs (24 atoms, 60 k-points, spin-polarised): 3.5 min (1 k-point for the optics, 62 empty bands) and 93 min (145 empty bands, k·p interpolation between the k-points) on 16 vCPUs (Intel Xeon).", "Together these used 45 vCPU-hours."]}}